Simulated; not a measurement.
{"formula": "KCo(HCO2)3", "space_group": "P6_322", "property": "Bader charges", "method": {"name": "r²SCAN+U (U = 2.3 eV on Co), with Bader's analysis of the density", "program": "our DFT code", "known_error": "In our tests on over 100 crystals, our DFT code's and VASP's mean charges of an element differed by 0.01 e in the median, and by about 0.3 e at most, in perchlorates, where our DFT code's match a calculation with all the electrons."}, "notes": ["A Bader charge is not an oxidation state: in a salt it's usually smaller, and in an alloy it also counts how the atoms share the space.", "Our own script averages the atoms' charges, and gives any maximum of the density on a bond between two like atoms of a non-metal or metalloid to those atoms.", "The remaining notes are on the crystal's structure and ground state.", "In our tests on oxides, the gap in r²SCAN with a U missed measured ones by 0.5 eV on average, and was about as often too wide as too narrow.", "r²SCAN+U can choose the wrong magnetic order, or give one to a crystal that really has none."], "caution": "The crystal's structure or ground state is in some doubt; see the notes after the results.", "values": {"mean_charges_e": {"K": 0.9, "Co": 1.47, "H": 0.09, "C": 1.69, "O": -1.29}, "mean_basin_volumes_Å3": {"K": 22.4, "Co": 9.5, "H": 5.9, "C": 6.3, "O": 16.5}}, "structure": {"cell": {"a": 7.049, "c": 8.442}, "sites": [["K", "2b", 0, 0, 0.25], ["Co", "2c", "1/3", "2/3", 0.25], ["H", "6g", 0.5946, 0, 0], ["C", "6g", 0.4389, 0, 0], ["O", "12i", 0.0993, 0.4049, 0.1105]], "relaxed_in": "r²SCAN+U (U = 2.3 eV on Co)", "starting_structure": "a measured one from the Crystallography Open Database"}, "ground_state": {"method": "r²SCAN+U", "program": "our DFT code", "energy_above_hull_meV_per_atom": 120, "magnetic_order": "antiferromagnetic"}, "notes_on_the_results": {"notes": ["The basins leave out 8% of the cell, where the density is under 0.001 electrons per bohr³.", "The remaining notes are on the crystal's structure and ground state.", "The lowest calculated mixture of competing phases rests on the fitted energy of Co, with which that metal's compounds are usually off by 0.1 eV for each of its atoms, and seldom by over 0.3. Alloys and other metal-rich compounds of Co are left out in r²SCAN+U, and one of them might lower the mixture."]}, "run_times": {"this_property": ["Our DFT code, r²SCAN+U single point with Bader charges (28 atoms, 135 k-points, spin-polarised): 45 s on 16 vCPUs (AMD EPYC)."]}}